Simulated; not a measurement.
{"formula": "KZn(BH4)Cl2", "space_group": "P2_1/m", "property": "effective masses", "method": {"name": "r²SCAN without spin–orbit coupling or phonons, as the bare bands' conductivity masses, averaged over each edge's carriers at 300 K", "program": "The DFT code and BoltzTraP2 26.3.1", "known_error": "We have no test on bands as narrow as its holes', whose masses depend strongly on the functional, and whose real carriers often hop as small polarons, while in our tests the electrons' masses of 12 semiconductors were 8% off HSE06's."}, "notes": ["A carrier's mass is the harmonic mean over directions.", "The distance to the next band is the least at one k-point, among the states within 0.1 eV of the edge.", "Values are capped at 50 mₑ. A heavier mass is only rough, and the interpolation's noise can make it far too light.", "Coordinates of k are in the reciprocal axes of the conventional cell.", "The remaining notes are on the crystal's structure and ground state.", "The gap in r²SCAN is typically 20 to 30% too narrow, by our tests."], "values": {"electron_mass_mₑ": 0.65, "electron_masses_by_direction_mₑ": {"at 4° from [10−1]": 0.58, "along b": 0.6, "at 11° from [101]": 0.82}, "electron_density_of_states_mass_mₑ": 0.64, "effective_density_of_conduction_states_at_300_K_per_cm3": 1.3e+19, "conduction_bottom_at": "Γ", "distance_to_the_next_conduction_band_eV": 0.3, "hole_mass_mₑ": 5.0, "hole_masses_by_direction_mₑ": {"along b": 1.7, "at 11° from a": "over 50", "at 11° from the normal to the ab plane": "over 50"}, "hole_density_of_states_mass_mₑ": 8.8, "effective_density_of_valence_states_at_300_K_per_cm3": 6.6e+20, "valence_top_at": "zone-boundary point k = (0.5, 0, 0)", "distance_to_the_next_valence_band_eV": 0.07}, "structure": {"cell": {"a": 6.414, "b": 6.007, "c": 8.331, "beta": 103.99}, "sites": [["K", "2e", 0.0031, 0.25, 0.2756], ["Zn", "2e", 0.4917, 0.25, 0.6681], ["B", "2e", 0.7196, 0.25, 0.9087], ["H", "2e", 0.6386, 0.25, 0.0247], ["H", "2e", 0.9125, 0.25, 0.9356], ["H", "4f", 0.3414, 0.5761, 0.1722], ["Cl", "2e", 0.1441, 0.25, 0.6645], ["Cl", "2e", 0.5571, 0.25, 0.4162]], "relaxed_in": "r²SCAN", "starting_structure": "a calculated one from the Materials Project"}, "ground_state": {"method": "r²SCAN", "program": "dft", "energy_above_hull_meV_per_atom": 25, "magnetic_order": "none"}, "notes_on_the_results": {"notes": ["Holes, whose edge lies at the zone-boundary point k = (0.5, 0, 0): 1.72 mₑ along b, 63 at 11° from a and 150 at 11° from the normal to the ab plane, with a harmonic mean of 4.97. Their density-of-states mass, with all bands and valleys, is 8.81 mₑ. At the edge's own wavevector, the next band lies 0.31 eV lower. Among the states within 0.1 eV of the edge, that vertical distance falls to about 0.07 eV."]}, "run_times": {"this_property": ["r²SCAN single point with band energies, 5 runs (18 atoms, 36 k-points): from 8 s (bands at 53 k-points) to 15 s (bands at 320 k-points) on 16 vCPUs (AMD EPYC), summing to 57 s.", "BoltzTraP2, band interpolation and Boltzmann transport (18 atoms, 8 bands, 415 irreducible k-points): 4 s on 4 vCPUs (Intel Xeon).", "Together these used 15 vCPU-minutes."]}}